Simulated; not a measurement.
{"formula": "Zn2SiO5", "space_group": "Imm2", "property": "surface energy and band edges", "of": {"face": "(0 1 0)", "termination": "2 O, with 2 Zn at 0.51 Å beneath it as cut"}, "method": {"name": "r²SCAN on a slab, with HSE06 for the band edges that are marked so", "program": "dft", "known_error": "In our tests on ten faces, ionisation energies were on average 0.4 eV off in HSE06 and 0.8 in r²SCAN, and up to 1.1 and 1.7 too low (MgO), and seven faces' affinities 0.3 and 0.4 eV off on average, and up to 0.9 and 1.2; the surface energy is untested."}, "notes": ["The band edges are the crystal's own, and leave out the face's states in the gap.", "The cut breaks 10.2 Zn–O (1.94 Å) bonds per nm², for the two new faces together.", "The slab is bare and stoichiometric. A learned potential (PET-OMat) chose its cut and starting positions, from which r²SCAN relaxed it, with its middle held. A reconstruction may have been missed.", "The remaining notes are on the crystal's structure and ground state.", "The gap in r²SCAN is typically 20 to 30% too narrow, by our tests."], "values": {"surface_energy_J_per_m2": 1.0, "ionisation_energy_eV": 7.25, "electron_affinity_eV": 4.33, "ionisation_energy_hse06_eV": 8.23, "electron_affinity_hse06_eV": 3.83, "gap_at_face_eV": 2.81, "filled_surface_states_above_valence_top_eV": 0.11, "tensile_surface_stress_averaged_over_directions_N_per_m": 0.5, "outer_atoms_move_out_from_slab_middle_A": {"O": 0.0}}, "structure": {"cell": {"a": 7.686, "b": 11.125, "c": 5.078}, "sites": [["Zn", "8e", 0.2222, 0.1541, 0], ["Si", "4d", 0, 0.1376, 0.488], ["O", "2a", 0, 0, 0.3782], ["O", "2b", 0, 0.5, 0.629], ["O", "4c", 0.3471, 0, 0.9613], ["O", "4d", 0, 0.1431, 0.8072], ["O", "8e", 0.1733, 0.1996, 0.3665]], "relaxed_in": "r²SCAN", "starting_structure": "a calculated one from the Alexandria database", "slab": {"atoms": 48, "thickness_A": 16.7, "surface_cell": {"a": 5.08, "b": 7.69, "gamma": 90.0}}}, "ground_state": {"method": "r²SCAN", "program": "dft", "energy_above_hull_meV_per_atom": 115, "magnetic_order": "none"}, "run_times": {"this_property": ["The learned potential PET-OMat, first guess at the structure, which DFT may not use (16 atoms): 8 s on 4 vCPUs (Intel Xeon).", "The learned potential PET-OMat, screening and relaxations of candidate slabs, 4 runs (at most 128 atoms): from 68 s (1 face) to 13 min (12 faces) on 16 vCPUs, summing to 20 min.", "r²SCAN single point, 16 runs: from 16 s (48 atoms, 12 k-points, cell with vacuum) to 5.5 min (96 atoms, 48 k-points, cell with vacuum) on 16 vCPUs, summing to 28 min.", "r²SCAN single point, 8 runs: from 10 s (32 atoms, 6 k-points, cell with vacuum) to 53 s (48 atoms, 8 k-points, cell with vacuum) on 4 vCPUs (AMD EPYC), summing to 3.7 min.", "r²SCAN single point, 3 runs: from 9 s (16 atoms, 54 k-points) to 4.3 min (64 atoms, 44 k-points, cell with vacuum) on 4 vCPUs (AMD EPYC), summing to 4.7 min.", "r²SCAN single point (32 atoms, 484 k-points): 5 s on one H100 GPU.", "r²SCAN relaxation in a fixed cell, 11 runs (cell with vacuum): from 17 s (32 atoms, 12 k-points, 6 steps) to 5.0 min (96 atoms, 20 k-points, 8 steps) on 16 vCPUs, summing to 17 min.", "r²SCAN single point with band energies, 5 runs (cell with vacuum): from 34 s (48 atoms, 12 k-points, bands at 22 k-points) to 6.5 min (96 atoms, 44 k-points, bands at 18 k-points) on 16 vCPUs, summing to 17 min.", "r²SCAN single point with band energies (16 atoms, 45 k-points, bands at 1 k-point): 9 s on 4 vCPUs (AMD EPYC).", "HSE06 single point with band energies (16 atoms, 45 k-points, bands at 1 k-point): 19 s on 16 vCPUs (AMD EPYC).", "HSE06 single point, 5 runs (cell with vacuum): from 54 s (32 atoms, 6 k-points) to 3.9 min (64 atoms, 8 k-points) on 16 vCPUs, summing to 11 min.", "r²SCAN relaxation in a fixed cell (64 atoms, 8 k-points, cell with vacuum, 7 steps): 2.5 min on 4 vCPUs (AMD EPYC 9R45).", "r²SCAN relaxation in a fixed cell (64 atoms, 24 k-points, cell with vacuum, 5 steps): 62 s on 16 vCPUs (AMD EPYC).", "Together these used 26 vCPU-hours and 5 s of an H100.", "These runs were for 6 cuts of its faces together."]}}